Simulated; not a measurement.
{"formula": "Ba2GaBiAs", "space_group": "P2_1/m", "property": "plasma frequency and Fermi velocity", "method": {"name": "r²SCAN+rVV10", "program": "The DFT code and BoltzTraP2 26.3.1", "known_error": "In our tests on 28 metals, its plasma frequencies missed the measured ones by 13% in the median and were mostly too high, most of all in the magnets Fe and FeSn, at 1.7 and 2.6 times the measured."}, "notes": ["BoltzTraP2 interpolated the bands from 448 irreducible k-points. The sums over the Fermi surface are at 300 K, without spin–orbit coupling. The plasma frequency is Drude's, unscreened. All electrons are taken to have one mean free path λ, which isn't calculated. Correlations that make electrons heavier are left out."], "structure": {"cell": {"a": 7.697, "b": 4.712, "c": 10.27, "beta": 106.98}, "sites": [["Ba", "2e", 0.2127, 0.25, 0.399], ["Ba", "2e", 0.2499, 0.25, 0.9799], ["Ga", "2e", 0.5182, 0.25, 0.7192], ["Bi", "2e", 0.6849, 0.25, 0.2963], ["As", "2e", 0.8345, 0.25, 0.831]], "relaxed_in": "r²SCAN+rVV10", "starting_structure": "a calculated one from the Alexandria database"}, "values": {"plasma_frequency_eV": 2.62, "rms_fermi_velocity_1e5_m_per_s": 4.68, "resistivity_times_mean_free_path_1e-16_ohm_m2": 36.2, "lowest_plasma_frequency_eV": 0.77, "highest_plasma_frequency_eV": 4.27, "resistivity_times_mean_free_path_along_best_axis_1e-16_ohm_m2": 14.1, "resistivity_times_mean_free_path_along_worst_axis_1e-16_ohm_m2": 337}, "ground_state": {"method": "r²SCAN+rVV10", "program": "dft", "energy_above_hull_meV_per_atom": 68, "magnetic_order": "none"}, "notes_on_the_results": {"notes": ["The plasma frequency is 4.27 eV along b, 1.32 at 22° from [101] and 0.77 at 5° from [10−1], with a root mean square of 2.62. On their own k-mesh, these sums have 0.43 states per eV and atom at the Fermi level.", "The resistivity times λ is 14.1 × 10⁻¹⁶ Ω m² along b, 112 at 21° from [101] and 337 at 4° from [10−1], with a harmonic mean of 36.2."]}, "run_times": {"this_property": ["r²SCAN+rVV10 single point with band energies, 5 runs (10 atoms, 120 k-points): from 15 s (bands at 63 k-points) to 35 s (bands at 320 k-points) on 16 vCPUs (AMD EPYC), summing to 2.0 min.", "BoltzTraP2, band interpolation and Boltzmann transport, 3 runs (10 atoms, 3 bands): from 2 s (63 irreducible k-points) to 2 s (448 irreducible k-points) on 4 vCPUs (AMD EPYC), summing to 6 s.", "Together these used 33 vCPU-minutes."]}}